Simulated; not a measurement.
{"formula": "LaRh2B2N", "space_group": "I4/mmm", "property": "Bader charges", "method": {"name": "r²SCAN, with Bader's analysis of the density", "program": "our DFT code", "known_error": "In our tests on over 100 crystals, our DFT code's and VASP's mean charges of an element differed by 0.01 e in the median, and by about 0.3 e at most, in perchlorates, where our DFT code's match a calculation with all the electrons."}, "notes": ["A Bader charge is not an oxidation state: in a salt it's usually smaller, and in an alloy it also counts how the atoms share the space.", "Our own script averages the atoms' charges, and gives any maximum of the density on a bond between two like atoms of a non-metal or metalloid to those atoms.", "Electrons between the atoms, as in an electride, count as an atom's unless the density has a maximum there."], "values": {"mean_charges_e": {"La": 1.72, "Rh": -0.52, "B": 0.75, "N": -2.18}, "mean_basin_volumes_Å3": {"La": 18.6, "Rh": 16.4, "B": 5.6, "N": 13.1}}, "structure": {"cell": {"a": 3.905, "c": 9.902}, "sites": [["La", "2a", 0, 0, 0], ["Rh", "4d", 0, 0.5, 0.25], ["B", "4e", 0, 0, 0.353], ["N", "2b", 0, 0, 0.5]], "relaxed_in": "r²SCAN", "starting_structure": "a calculated one, made by putting other elements into a structure from the Materials Project or the Crystallography Open Database and relaxing it with the learned potential PET-OMat"}, "ground_state": {"method": "r²SCAN", "program": "our DFT code", "energy_above_hull_meV_per_atom": 0, "magnetic_order": "none"}, "run_times": {"this_property": ["Our DFT code, r²SCAN single point with Bader charges (6 atoms, 1,125 k-points): 16 s on 4 vCPUs (AMD EPYC)."]}}